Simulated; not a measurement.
{"formula": "LiGaPaCl6", "space_group": "P-31c", "property": "band gap", "method": {"name": "HSE06, without phonons or spin–orbit coupling", "program": "dft", "known_error": "We have no test on such magnets, and in our tests on four magnetic dioxides of actinides HSE06 missed the measured gap by 0.3 eV on average."}, "notes": ["The least direct gap is taken within one spin.", "Spin–orbit coupling, which is left out, splits a partly filled f shell, and may change this gap markedly.", "The remaining notes are on the crystal's structure and ground state.", "Few compounds of Pa have been made, so a missing competing phase is likelier than usual.", "A partly filled 5f shell has several states in r²SCAN, and a calculation can end in one that is up to 0.1 eV per atom above the lowest, with another gap and another ranking of the magnetic orders.", "r²SCAN puts the filled 5f levels of protactinium too high and the empty ones too low, so the real gap may be much wider than r²SCAN's, as it was by 1.5 to 2 eV in our tests of three dioxides.", "r²SCAN+rVV10 can choose the wrong magnetic order, or give one to a crystal that really has none."], "caution": "The crystal's structure or ground state is in some doubt; see the notes after the results.", "structure": {"cell": {"a": 6.711, "c": 12.715}, "sites": [["Li", "2c", "1/3", "2/3", 0.25], ["Ga", "2b", 0, 0, 0], ["Pa", "2d", "2/3", "1/3", 0.25], ["Cl", "12i", 0.0091, 0.3661, 0.1329]], "relaxed_in": "r²SCAN+rVV10", "starting_structure": "a calculated one from the Alexandria database"}, "values": {"band_gap_eV": 3.36, "gap_type": "indirect, but nearly direct", "valence_top_at": "Γ", "conduction_bottom_at": "M", "least_direct_gap_eV": 3.38, "least_direct_gap_at": "M", "band_gap_with_spin_orbit_eV": null}, "ground_state": {"method": "r²SCAN+rVV10", "program": "dft", "energy_above_hull_meV_per_atom": 64, "band_gap_eV": 1.29, "band_gap_with_spin_orbit_eV": 1.02, "magnetic_order": "ferromagnetic", "kind_of_order_is_decided_in_this_method": false}, "notes_on_the_results": {"notes": ["Both edges belong to the majority spin.", "HSE06 with spin–orbit coupling isn't set up here for magnets. The change that the coupling makes in r²SCAN+rVV10 would leave a gap of 3.09 eV, but what it does to this partly filled shell there needn't hold in HSE06.", "The remaining notes are on the crystal's structure and ground state.", "The ground state's moments on protactinium are the spins alone, without the orbital moments that spin–orbit coupling brings. The real moments on protactinium, and their order, may be quite different, or they may vanish.", "The magnetic order is undecided, since the lowest states are too close to rank with confidence."]}, "run_times": {"this_property": ["HSE06 single point with band energies, 2 runs (18 atoms, 18 k-points, bands at 2 k-points, spin-polarised): 2.1 to 2.5 min each on 16 vCPUs (Intel Xeon).", "PBEsol+U single point, 2 runs (18 atoms, 12 k-points, spin-polarised): 18 to 19 s each on 4 vCPUs (Intel Xeon).", "PBEsol+U search for the lowest filling of the orbitals (18 atoms, 12 k-points, spin-polarised, light settings): 13 s on 4 vCPUs (Intel Xeon).", "Together these used 77 vCPU-minutes."]}}